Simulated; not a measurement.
{"formula": "Mg5Pd4Au", "space_group": "P4/mmm", "property": "relaxed structure and formation energy", "method": {"name": "r²SCAN", "program": "dft", "known_error": "On alloys and other crystals with few anions or none in our tests, it missed measured formation enthalpies by 0.05 eV per atom and volumes by 1.5% on average. Its competing phases and elements may have used any of our builds. Put on one zero, their energies agreed within 0.13 meV per atom in nine of ten, but about one magnetic run in fifty ended in another state."}, "notes": ["A learned potential took the relaxation's first steps, and DFT finished it. No distortion of lower symmetry was looked for, except any that an order of spins or orbitals brings, so the crystal may be unstable against one.", "The values with spin–orbit coupling rest on a further run, with no atom moved. All the others leave it out.", "The hull is built from a list of measured and predicted phases of these elements, in the same method. Most of those were relaxed by a learned potential and then loosely by DFT, which in a few left the potential's cell as it was.", "In our tests the cohesive energies of 22 transition metals missed by 0.4 eV per atom on average, and a compound carries its elements' errors in proportion.", "The states at the Fermi level are averaged over about 0.1 eV.", "A label such as Mg1 counts that element's sites, in the structure's order.", "The formation energy is relative to hcp Mg, fcc Pd (ferromagnetic in r²SCAN, unlike the real metal; the moments lower that metal by about 10 meV per Pd atom) and fcc Au.", "Our list of phases has no other structure of this formula, so none was compared."], "values": {"formation_energy_eV_per_atom": -0.696, "energy_above_hull_meV_per_atom": 2, "cohesive_energy_eV_per_atom": 3.53, "band_gap_eV": 0.0, "states_at_fermi_level_per_eV_per_atom": 0.35, "unenhanced_sommerfeld_coefficient_mJ_per_K2_per_mol_of_atoms": 0.84, "density_g_per_cm3": 7.69, "volume_Å3_per_atom": 16.07, "magnetic_order": "none", "formation_energy_with_spin_orbit_eV_per_atom": -0.694, "band_gap_with_spin_orbit_eV": 0.0, "states_at_fermi_level_with_spin_orbit_per_eV_per_atom": 0.36, "dimensions_of_bonding": 3, "is_polar": false, "nearest_neighbours_Å": {"Mg–Pd": 2.73, "Mg–Au": 2.83}, "neighbours": {"Mg1": "8 Pd at 2.73 Å and 6 Mg (4 at 3.13 and 2 at 3.22 Å)", "Mg2": "8 Pd (4 at 2.73 and 4 at 2.74 Å) and 6 Mg (4 at 3.13, 1 at 3.22 and 1 at 3.23 Å)", "Mg3": "4 Pd at 2.75 Å, 4 Au at 2.83 Å and 5 Mg (4 at 3.13 and 1 at 3.23 Å)", "Pd1": "8 Mg (4 at 2.73 and 4 at 2.74 Å) and 6 Pd (4 at 3.13, 1 at 3.20 and 1 at 3.22 Å)", "Pd2": "8 Mg (4 at 2.73 and 4 at 2.75 Å) and 5 Pd (4 at 3.13 and 1 at 3.22 Å)", "Au": "8 Mg at 2.83 Å and 4 Au at 3.13 Å"}, "shortest_distances_of_other_pairs_Å": {"Pd–Au": 3.39}, "lowest_mixture_of_other_formulas": [{"formula": "MgPd", "space_group": "Pm-3m", "share_of_atoms": 0.6, "formation_energy_eV_per_atom": -0.717, "structure_is_from": "the Materials Project"}, {"formula": "Mg2PdAu", "space_group": "Fm-3m", "share_of_atoms": 0.4, "formation_energy_eV_per_atom": -0.668, "structure_is_from": "the Materials Project"}], "energy_above_that_mixture_meV_per_atom": 2}, "structure": {"cell": {"a": 3.128, "c": 16.425}, "sites": [["Mg", "1a", 0, 0, 0], ["Mg", "2g", 0, 0, 0.1959], ["Mg", "2g", 0, 0, 0.3924], ["Pd", "2h", 0.5, 0.5, 0.0973], ["Pd", "2h", 0.5, 0.5, 0.2933], ["Au", "1d", 0.5, 0.5, 0.5]], "relaxed_in": "r²SCAN", "before_relaxation": {"source": "a calculated one from the Alexandria database", "space_group": "P4/mmm", "cell": {"a": 3.196, "c": 16.174}, "sites": [["Mg", "1a", 0, 0, 0], ["Mg", "2g", 0, 0, 0.1952], ["Mg", "2g", 0, 0, 0.3911], ["Pd", "2h", 0.5, 0.5, 0.0967], ["Pd", "2h", 0.5, 0.5, 0.2926], ["Au", "1d", 0.5, 0.5, 0.5]]}}, "notes_on_the_results": {"notes": ["The relaxed crystal is itself among the listed phases, one from Alexandria.", "No lower state came from starting with parallel spins."]}, "run_times": {"relaxation_and_ground_state": ["The learned potential PET-MAD, first guess at the structure, which DFT may not use (10 atoms): 20 s on 4 vCPUs (AMD EPYC).", "r²SCAN single point, 5 runs (10 atoms): from 6 s (50 k-points, spin-polarised) to 11 s (256 k-points, spin-polarised, light settings) on 4 vCPUs (AMD EPYC), summing to 46 s.", "r²SCAN relaxation, 2 runs (10 atoms): 7 s (288 k-points, 5 steps) and 14 s (512 k-points, 6 steps) on 16 vCPUs (AMD EPYC).", "r²SCAN single point with band energies (10 atoms, 324 k-points, bands at 162 k-points): 11 s on 16 vCPUs (AMD EPYC).", "r²SCAN single point with density of states (10 atoms, 162 k-points, 1,296-point k-mesh for the density of states): 12 s on 4 vCPUs (AMD EPYC).", "r²SCAN+SOC single point with density of states (10 atoms, 162 k-points, 1,296-point k-mesh for the density of states): 25 s on 16 vCPUs (AMD EPYC).", "Together these used 20 vCPU-minutes."]}}